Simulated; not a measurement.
{"formula": "Ca3AgAl3", "space_group": "C2/m", "property": "optical response and colour of a metal", "method": {"name": "r²SCAN", "program": "dft", "known_error": "In our tests on 21 metals, its reflectance near 633 nm missed the measured one by 4 percentage points in the median, but by 19 to 28 in copper, TiN and AuAl₂, and in an earlier test by 38 in VN."}, "notes": ["The spectrum is that of independent particles, without local fields or spin–orbit coupling. The free electrons' damping isn't calculated, but taken as 0.1 eV. The transitions between bands are smeared by 0.1 eV, and their lifetimes, which would smooth peaks and dips, are left out.", "A reflectance is a flat surface's at normal incidence, and the colour is that of its mirror reflection in daylight. They and ε are means over polarisations. The film is free-standing and has that mean ε, and the sunlight is AM1.5G. The sphere is far smaller than the wavelength, and a value for a range is a mean over photon energy.", "The lowest plasmon is taken as the first energy at which ε₁ rises through zero with an ε₂ under 2, or under 5 if that zero is sharp. The strongest peak of energy loss can lie far higher. Over 8 eV ε₁ often grazes zero, so the plasmon can be many eV wide, and another zero could have counted. Its energy hasn't been tested against measurement."], "values": {"unscreened_plasma_energy_of_free_electrons_eV": 3.16, "least_unscreened_plasma_energy_over_polarisations_eV": 2.47, "polarisation_of_plasmon_and_onset": "in the direction in which the crystal conducts best", "lowest_plasmon_eV": 11.5, "interband_onset_eV": null, "reflectance_percent": {"450 nm": 55, "550 nm": 61, "633 nm": 61, "650 nm": 62}, "permittivity_at_633_nm": {"ε1": -7.7, "ε2": 14}, "interband_ε2": {"0.5 eV": 62, "0.75 eV": 40, "1 eV": 28, "1.25 eV": 26, "1.5 eV": 23, "2 eV": 13, "3 eV": 6.0, "5 eV": 4.8}, "plasmonic_quality_−ε1/ε2_at_633_nm": 0.57, "colour_CIELAB": {"L*": 82, "a*": 0, "b*": 5, "C*": 5}, "sunlight_absorbed_by_an_opaque_piece_percent": 37, "daylight_through_a_10_nm_film_percent": 35, "width_of_hyperbolic_range_eV": 0.0, "absorption_of_a_small_sphere_in_water_um2_per_um3": {"400 to 700 nm": 29, "700 to 1350 nm": 5.9}, "mean_interband_ε2_from_800_to_2500_nm": 33}, "structure": {"cell": {"a": 11.038, "b": 4.646, "c": 15.105, "beta": 110.68}, "sites": [["Ca", "4i", 0.0303, 0, 0.3811], ["Ca", "4i", 0.1048, 0, 0.9228], ["Ca", "4i", 0.2496, 0, 0.2298], ["Ag", "4i", 0.2527, 0, 0.5995], ["Al", "4i", 0.3652, 0, 0.461], ["Al", "4i", 0.3999, 0, 0.9214], ["Al", "4i", 0.4495, 0, 0.7641]], "relaxed_in": "r²SCAN", "starting_structure": "a calculated one from the Alexandria database"}, "ground_state": {"method": "r²SCAN", "program": "dft", "energy_above_hull_meV_per_atom": 63, "magnetic_order": "none"}, "notes_on_the_results": {"notes": ["The free electrons' plasma energy is 3.16 eV (3.7 along b, 3.1 at 43° from c and 2.5 at 22° from a). The plasmon is given for light polarised in the direction in which the crystal conducts best. With the transitions between bands, the lowest plasmon lies at 11.50 eV, where that polarisation's ε₁ rises through zero and ε₂, with the free electrons' part, is 0.29.", "For light polarised in the direction in which the crystal conducts best, the ε₂ of the transitions between bands is already over 1 at 0.3 eV, the lowest energy that is looked at, so no onset is given. A clear window, in which it stays under 1 just above the plasmon, is looked for only where the plasmon lies under 5 eV.", "At 633 nm, by axis, ε is −10 + 12i nearly perpendicular to the ab plane, −7.5 + 18i at 7° from a and −5.2 + 11i along b. Depending on the polarisation, the reflectance runs from 56 to 67%, a contrast of 11 points.", "The absorption of a small sphere of it in water has no strong, clear peak between 0.5 and 5 eV, but rises to 82 μm² per μm³ by 5 eV. The sphere's plasmon needs ε₁ near −3.5 and a small ε₂.", "From 4.64 eV to 4.99 eV, ε₁ is negative for one polarisation and positive for another, and that is the widest of several such stretches. But to count as hyperbolic it has to be larger in size than ε₂ in both, and no such range is 0.05 eV wide. Within that stretch it comes nearest at 4.84 eV, where ε is −1.1 + 4.0i at 40° from c and 0.20 + 4.5i at 19° from a."]}, "run_times": {"this_property": ["r²SCAN single point with independent-particle optics (14 atoms, 200 k-points, 100-point k-mesh for the optics, 190 bands, k·p interpolation between the k-points): 63 s on 16 vCPUs (AMD EPYC)."]}}